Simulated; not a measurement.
{"formula": "Na3AsS3", "space_group": "P2_13", "property": "point defect", "of": {"defect": "As on S's site"}, "method": {"name": "HSE06 supercell at one k-point, with the atoms held where r²SCAN left them after a search in PBEsol, and corrected for its size", "program": "VASP 6.6.1, with our DFT code for the band gap and the permittivities, and pydefect 0.10.1 for the correction"}, "notes": ["Only the nearest neighbours are listed, so longer bonds may be left out.", "The remaining notes are on the crystal's structure and ground state.", "The gap in r²SCAN is typically 20 to 30% too narrow, by our tests."], "caution": "Some of these results are doubtful; see the notes after them.", "values": {"host_band_gap_eV": 3.43, "stable_charges": [3, 2, 1, 0, -1], "transition_levels": [{"charges": "+3/+2", "above_valence_band_eV": 0.21, "below_conduction_band_eV": 3.22}, {"charges": "+2/+1", "above_valence_band_eV": 0.41, "below_conduction_band_eV": 3.02}, {"charges": "+1/0", "above_valence_band_eV": 1.47, "below_conduction_band_eV": 1.96}, {"charges": "0/-1", "above_valence_band_eV": 1.61, "below_conduction_band_eV": 1.82}]}, "structure": {"cell": {"a": 8.533}, "sites": [["Na", "4a", 0.0814, 0.0814, 0.0814], ["Na", "4a", 0.3115, 0.3115, 0.3115], ["Na", "4a", 0.8183, 0.8183, 0.8183], ["As", "4a", 0.5278, 0.5278, 0.5278], ["S", "12b", 0.0016, 0.2245, 0.3948]], "relaxed_in": "r²SCAN", "starting_structure": "a measured one from the Crystallography Open Database"}, "ground_state": {"method": "r²SCAN", "program": "our DFT code", "energy_above_hull_meV_per_atom": 0, "magnetic_order": "none"}, "notes_on_the_results": {"notes": ["Charges from +3 to −1 were calculated, in a supercell of 56 atoms whose images lie 12.1 Å apart. There, at one mean-value k-point, away from Γ, VASP relaxed 19 defect structures with PBEsol, and then, with r²SCAN, the best at each charge that the defect held. A relaxation stops, often at its first step in the second functional, once it is predicted to gain under 4 meV more in the first or 8 meV in the second, and that gain is counted. One that runs out of steps may have up to 50 meV left. The size correction (after Kumagai and Oba) uses a static permittivity of 9.9.", "VASP then ran HSE06 on five of the defect's structures and on the perfect cell, with the atoms held. Those are the states that were stable in r²SCAN or might become so, and the hybrid hasn't tested any other charge. The valence-band top is the perfect cell's highest level, moved by r²SCAN's step from its k-point to the true top, and the gap of 3.4 eV is HSE06's by our DFT code.", "As the Fermi level rises through the gap, the defect's charge goes from +3 to +2, then +1, then 0, then −1. (+3/+2) lies 0.21 eV above the valence-band top and 3.22 eV below the conduction-band bottom. (+2/+1) lies 0.41 eV above the valence-band top and 3.02 eV below the conduction-band bottom. (+1/0) lies 1.47 eV above the valence-band top and 1.96 eV below the conduction-band bottom. (0/−1) lies 1.61 eV above the valence-band top and 1.82 eV below the conduction-band bottom.", "Counting from the valence-band top, the study from r²SCAN's energies, in the same gap, has (+3/+2) at 0.05 eV; (+2/+1) at 0.46 eV; (+1/0) at 1.32 eV; (0/−1) at 1.60 eV.", "At a charge of −1, it has 1 As at 2.34 Å and 6 Na at 2.88 to 3.06 Å, where S had 1 As at 2.26 Å and 6 Na at 2.83 to 3.13 Å. At a charge of 0, with one unpaired electron and 56% of the atoms' spin on one As, it has 1 As at 2.32 Å and 6 Na at 2.92 to 3.20 Å, where S had 1 As at 2.26 Å and 6 Na at 2.83 to 3.13 Å. At a charge of +1, it has 1 S at 2.29 Å, 1 As at 2.49 Å and 4 Na at 2.86 to 3.16 Å, where S had 1 As at 2.26 Å and 6 Na at 2.83 to 3.13 Å (of which 2 Na are now 3.09 to 3.56 Å away), and lies 0.4 Å off the site, and one S atom has moved 1.8 Å towards the defect's site. At a charge of +2, with one unpaired electron and 65% of the atoms' spin on one As, it has 1 S at 2.21 Å, 1 As at 2.60 Å and 1 Na at 3.06 Å, where S had 1 As at 2.26 Å and 6 Na at 2.83 to 3.13 Å (of which 5 Na are now 3.07 to 3.63 Å away), and lies 0.4 Å off the site, and one S atom has moved 1.8 Å towards the defect's site. At a charge of +3, it has 2 S at 2.28 Å, 1 As at 2.52 Å and 2 Na at 2.87 to 3.12 Å, where S had 1 As at 2.26 Å and 6 Na at 2.83 to 3.13 Å (of which 4 Na are now 3.40 to 4.39 Å away), and lies 0.9 Å off the site, and one S atom has moved 2.2 Å towards the defect's site.", "That near the valence-band top, and at so high a charge, (+3/+2) may not lie in the gap at all, given the error of the correction for the cell's size.", "The charges +2 and 0 are stable by 0.10 eV at most, which is within this method's error, so they may not all be stable. In the study in r²SCAN, the last hole at a charge of +3 and +2 is bound hardly more deeply, if at all, than one that traps itself in the perfect crystal, which gains 0.67 eV with its self-interaction avoided. So it may belong or pass to the host, and those charges may not be stable. HSE06 often makes so wide a gap too narrow, by a few tenths of an eV or, in the widest, by over 2 eV, so levels may lie further from one edge or both than is given, and one just inside the true gap may be missed.", "The remaining notes are on the crystal's structure and ground state.", "Learned potentials relaxed some other structures of this formula and put them higher, and DFT didn't calculate them, so one may still be lower."], "on_the_method": {"known_error": "This sort of defect wasn't checked systematically, but donors' levels deeper than 0.1 eV were 0.3 eV from measured ones on average, and anion vacancies' 0.5 eV."}}, "run_times": {"this_property": ["Our DFT code, r²SCAN single point (28 atoms, 3×3×3 k-mesh): 9 s on 4 vCPUs (Intel Xeon 6975P-C).", "Our DFT code, HSE06 single point with band energies (28 atoms, 3×3×3 k-mesh, bands at 2 k-points): 3.1 min on 16 vCPUs (Intel Xeon).", "Our DFT code, r²SCAN single point with band energies (28 atoms, 32 k-points, bands at 4 k-points): 14 s on 4 vCPUs (AMD EPYC).", "Our DFT code, r²SCAN DFPT Γ-point phonons, permittivity and Born charges with their ground state (28 atoms, 32 k-points, further k-points of its own for the field's response): 88 s on 16 vCPUs (AMD EPYC).", "pydefect, finite-size charge corrections, 24 runs: 2 to 4 s each on 4 vCPUs, summing to 84 s.", "Its runs, timed or not, include those on the perfect crystal, and the semilocal search for the defect's structures."]}}